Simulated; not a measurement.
{"formula": "TaMnFe2C", "space_group": "P4/mmm", "property": "magnetic ground state among collinear orders", "method": {"name": "r²SCAN", "program": "dft", "known_error": "On metals of V to Ni other than oxides and halides in our tests, it told rightly whether a magnet has a net moment or is an antiferromagnet in 82 of 96, made strong magnets' net moments 14% too large on average, and gave moments to 13 of 22 that have no magnetic order. Its competing phases and elements may have used any of our builds. Put on one zero, their energies agreed within 0.13 meV per atom in nine of ten, but about one magnetic run in fifty ended in another state."}, "notes": ["The moments are spins alone, and a site's is that within a sphere whose radius is about 0.4 of its atom's shortest bond.", "The values with spin–orbit coupling rest on a further run, with no atom moved and the spins started along c. All the others leave it out.", "Plain r²SCAN's moments in the antiferromagnetic metals that we tested were about right where the measured ones are large, but 1 to 2 μB too high where those are about 2 μB or less. Plain r²SCAN also gives moments, small or large, to many metals that have no magnetic order."], "caution": "Some of these results are doubtful; see the notes after them.", "values": {"magnetic_order": "antiferromagnetic", "kind_of_order_is_decided_in_this_method": true, "net_moment_μB_per_formula_unit": 0.0, "site_moments_μB": {"Ta": [0.15, -0.15], "Mn": [1.03, -1.03], "Fe": [1.74, -1.74]}, "with_spin_orbit": {"sizes_of_spin_moments_μB": {"Mn": 1.04, "Fe": 1.73}}, "without_it_on_the_same_k_points": {"sizes_of_spin_moments_μB": {"Mn": 1.04, "Fe": 1.74}}, "list_of_orders": [{"order": "the ground state's order (spins opposed in all of the Fe–Fe pairs at 2.70 Å, half of the Fe–Mn pairs at 2.71 Å, none of the Mn–Mn pairs at 3.82 Å and all at 3.84 Å)", "energy_meV_per_magnetic_atom": -26}, {"order": "spins opposed in all of the Fe–Fe pairs at 2.70 Å, half of the Fe–Mn pairs at 2.71 Å, none of the Mn–Mn pairs at 3.82 Å and none at 3.84 Å (1.3 μB on Mn)", "energy_meV_per_magnetic_atom": -5.2}, {"order": "Fe opposed to Mn (spins opposed in none of the Fe–Fe pairs at 2.70 Å, all of the Fe–Mn pairs at 2.71 Å, none of the Mn–Mn pairs at 3.82 Å and none at 3.84 Å) (1.4 μB on Mn)", "energy_meV_per_magnetic_atom": 0}]}, "structure": {"cell": {"a": 3.818, "c": 3.841}, "sites": [["Ta", "1a", 0, 0, 0], ["Mn", "1c", 0.5, 0.5, 0], ["Fe", "2e", 0, 0.5, 0.5], ["C", "1d", 0.5, 0.5, 0.5]], "relaxed_in": "r²SCAN", "starting_structure": "a calculated one from the Alexandria database"}, "ground_state": {"method": "r²SCAN", "program": "dft", "energy_above_hull_meV_per_atom": 326}, "notes_on_the_results": {"notes": ["By their coarse meshes of k-points, the list's energies can be several meV off.", "Spins are opposed in all of the Fe–Fe pairs at 2.70 Å and in half of the Fe–Mn pairs at 2.71 Å.", "This is the lowest state found from 28 collinear starts. The list's distances and energies, per Mn or Fe atom, are from rougher runs with fewer k-points, on one structure close to the final one. With the two compared states relaxed and with the full k-points, this state lies 104 meV per Mn or Fe atom below parallel spins.", "In the relaxed state with parallel spins, an ion's moment is under half of its size here, so that difference isn't a coupling of the spins."]}}